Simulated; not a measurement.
{"formula": "Ba2LaAg5S6", "space_group": "C2/m", "property": "large polarons", "method": {"name": "r²SCAN, by Fröhlich's model and Feynman's solution of it, from the band masses, the Born charges and the vibrations at Γ", "program": "dft", "known_error": "In our tests on six simple semiconductors and halides, the electrons' coupling lay within 20% of the value that follows from measurements in five (listed by Devreese, arXiv:cond-mat/0004497) and was half of it in CuCl (whose measured phonon we took from memory), and holes, edges of d or f bands and compounds of Pb, Bi or Po weren't tested."}, "notes": ["Masses are in electron masses, at the polar phonons' energy from each band edge, and α is the Fröhlich coupling. The model leaves out short-range forces, which can trap a carrier whatever its α.", "Here k is in the reciprocal vectors of the cell that is given.", "The remaining notes are on the crystal's structure and ground state.", "r²SCAN puts Cu's and Ag's filled d levels too high, so such a compound's gap is typically 0.6 to 1.1 eV too narrow, and can close."], "values": {"electron_frohlich_coupling": 1.58, "electron_polaron_binding_meV": 45, "electron_polaron_mass_m_e": 0.87, "hole_frohlich_coupling": 2.0, "hole_polaron_binding_meV": 57, "hole_polaron_mass_m_e": 1.5, "mean_longitudinal_polar_phonon_meV": 28}, "structure": {"cell": {"a": 14.029, "b": 4.266, "c": 11.261, "beta": 94.73}, "sites": [["Ag", "2a", 0, 0, 0], ["Ag", "4i", 0.0196, 0, 0.2533], ["Ag", "4i", 0.3562, 0, 0.0358], ["Ba", "4i", 0.2509, 0, 0.709], ["La", "2d", 0, 0.5, 0.5], ["S", "4i", 0.1322, 0, 0.4477], ["S", "4i", 0.1581, 0, 0.0996], ["S", "4i", 0.4141, 0, 0.2574]], "relaxed_in": "r²SCAN", "starting_structure": "a measured one from the Crystallography Open Database"}, "ground_state": {"method": "r²SCAN", "program": "dft", "energy_above_hull_meV_per_atom": 0, "magnetic_order": "none"}, "notes_on_the_results": {"notes": ["ε∞ is 6.40 and ε₀ is 14.1, and 1/ε∞ − 1/ε₀, as a mean over directions, is 0.0854. The longitudinal polar modes that screen most lie between 21 and 34 meV.", "Electrons, at the zone-boundary point k = (1, 0, −0.5): the conductivity mass is 0.62, and α uses ⟨√m⟩² = 0.70. Summed over the polar modes, α is 1.58, and with a mean phonon of 28 meV the length √(ħ/2mω) is 14.0 Å. The polaron is bound by 45.2 meV, and its mass is 0.87. With the band's anisotropy, the coupling is taken to add to the polaron's mass as α = 1.81 would in a round band. By direction and band, the masses run from about 0.43 to 2.2 or more, so one mass stands for them only roughly.", "Holes, at Γ: the conductivity mass is 0.94, and α uses ⟨√m⟩² = 1.1. Summed over the polar modes, α is 2.00, and with a mean phonon of 28 meV the length √(ħ/2mω) is 11.1 Å. The polaron is bound by 57.3 meV, and its mass is 1.5. With the band's anisotropy, the coupling is taken to add to the polaron's mass as α = 2.47 would in a round band. By direction and band, the masses run from about 0.44 to 2.6 or more, so one mass stands for them only roughly."]}, "run_times": {"this_property": ["r²SCAN DFPT Γ-point phonons, permittivity and Born charges with their ground state (14 atoms, 60 k-points, 288-point k-mesh for the field's response in a reduced basis): 11 min on 16 vCPUs (AMD EPYC).", "r²SCAN single point with band energies, 2 runs (14 atoms, 36 k-points, bands at 105 k-points): 13 to 14 s each on 16 vCPUs (AMD EPYC).", "Together these used 3.1 vCPU-hours."]}}